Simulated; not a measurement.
{"series": "Pt adatoms on Ni(111), under strain", "what_changes": "the biaxial strain", "about": "These values are gathered from the members' own records, and the series may have further members that aren't given here. A pair of members is compared in the methods that have both. The methods disagree on it if two put it in opposite orders, each by more than any stated margin, and it's otherwise too close to tell if one is within that margin. Signs are counted likewise. A percentage is null where the mean size is within the margin. Agreement between methods doesn't show that they're right.", "quantities": [{"quantity": "barrier for hopping, in the easiest direction, in eV", "methods_and_checks": [{"for": ["3% of biaxial compression", "1.5% of biaxial compression", "1.5% of biaxial tension", "3% of biaxial tension"], "about": "Plane-wave PAW in the DFT code. Sites and paths were searched on a learned potential that was corrected to each member's first method, and were converged in every semilocal one, while any hybrid's values are single points. A barrier for hopping is the highest saddle on the lowest route that was found from the adatom's lowest site to a copy of it, less that site's energy. On flat faces, mostly of metals, r²SCAN+rVV10's barriers have a median error of 26% against 87 measurements, which misses our mark of 20%. No strained, capped, alloyed or partly covered metal was among them."}, {"for": ["no strain"], "about": "Plane-wave PAW in the DFT code. Sites and paths were searched on a learned potential that was corrected to each member's first method, and were converged in every semilocal one, while any hybrid's values are single points. A barrier for hopping is the highest saddle on the lowest route that was found from the adatom's lowest site to a copy of it, less that site's energy. On flat faces, mostly of metals, r²SCAN+rVV10's barriers have a median error of 26% against 87 measurements, which misses our mark of 20%."}], "members": [{"member": "3% of biaxial compression", "RPBE": 0.058, "r²SCAN+rVV10": 0.084}, {"member": "1.5% of biaxial compression", "RPBE": 0.075, "r²SCAN+rVV10": 0.101}, {"member": "no strain", "RPBE": 0.083, "r²SCAN+rVV10": 0.114}, {"member": "1.5% of biaxial tension", "note": "Its own record lists a doubt, and the adatom is only metastable on the surface. A rearranged structure has an adsorption energy of -4.50 eV in RPBE.", "RPBE": 0.083, "r²SCAN+rVV10": 0.121}, {"member": "3% of biaxial tension", "RPBE": 0.074, "r²SCAN+rVV10": 0.125}], "agreement": {"margin": 0.02, "r²SCAN+rVV10 against RPBE": {"on_each_member's_sign": {"agree": 5, "disagree": 0}, "on_each_pair's_order": {"agree": 2, "disagree": 0, "too_close_to_tell": 8}, "mean_difference": 0.0344, "mean_absolute_difference_as_percent_of_the_mean_size": 46.1, "mean_absolute_difference_in_changes_between_members_as_percent_of_their_mean_size": null}}}, {"quantity": "adsorption energy, in eV", "methods_and_checks": ["Plane-wave PAW in the DFT code. Sites and paths were searched on a learned potential that was corrected to each member's first method, and were converged in every semilocal one, while any hybrid's values are single points. An adsorption energy is from the clean slab and the free atom, and is negative where the atom binds. Against 26 measured adsorption energies of metal atoms, nearly all on metals, r²SCAN+rVV10's median error is 26% (0.53 eV; always guessing the measured median gives 15%), and it binds too strongly in 21. That misses our mark of 10%."], "members": [{"member": "3% of biaxial compression", "RPBE": -4.04, "r²SCAN+rVV10": -5.005}, {"member": "1.5% of biaxial compression", "RPBE": -4.083, "r²SCAN+rVV10": -5.042}, {"member": "no strain", "RPBE": -4.117, "r²SCAN+rVV10": -5.09}, {"member": "1.5% of biaxial tension", "note": "Its own record lists a doubt, and the adatom is only metastable on the surface. A rearranged structure has an adsorption energy of -4.50 eV in RPBE.", "RPBE": -4.147, "r²SCAN+rVV10": -5.125}, {"member": "3% of biaxial tension", "RPBE": -4.173, "r²SCAN+rVV10": -5.14}], "agreement": {"margin": 0.02, "r²SCAN+rVV10 against RPBE": {"on_each_member's_sign": {"agree": 5, "disagree": 0}, "on_each_pair's_order": {"agree": 9, "disagree": 0, "too_close_to_tell": 1}, "mean_difference": -0.968, "mean_absolute_difference_as_percent_of_the_mean_size": 23.6, "mean_absolute_difference_in_changes_between_members_as_percent_of_their_mean_size": 13.9}}}]}